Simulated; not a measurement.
{"formula": "Rb2KNiF6", "space_group": "I4/mmm", "property": "magnetic ordering temperature, exchange couplings and magnons", "method": {"name": "r²SCAN+U (U = 2.4 eV on Ni) fit to collinear orders' energies, with a classical Monte Carlo", "program": "The DFT code and UppASD 6.0.2", "known_error": "On oxides and fluorides with a U it was mostly too low, and came within a quarter of the measured ordering temperature for 7 of 9 in our first test but only 1 of 11 in a second, where it gave 0.1 to 2 times the measured one, and it was far too high for a ferromagnetic iodide."}, "notes": ["These values belong to the calculated collinear order, which may well not be the real one, and another order would have others.", "The couplings are from the energies of collinear orders, with the relaxed crystal held. 14 runs were made, in cells of up to 40 atoms. The k-meshes have 16 to 36 points.", "The model leaves out anisotropy, which can hold a collinear order against a small gain.", "The Curie–Weiss temperature is much rougher than an ordering temperature, and can have the wrong sign where couplings compete.", "A coupling's neighbours are the number of such pairs that an atom of its first site has, on average.", "With the same couplings, quantum spins S would have mean-field and Curie–Weiss temperatures (S + 1)/S times as large as these classical ones.", "With a U the couplings and magnons may still be too strong. Classical spins order too low, which can hide that in the temperature.", "The remaining notes are on the crystal's structure and ground state.", "In our tests on five chlorides and bromides, the gap in r²SCAN with a U was up to 1.5 eV too narrow. We have tested no fluoride, whose gap may be several eV too narrow.", "r²SCAN+U can choose the wrong magnetic order, or give one to a crystal that really has none.", "With a U, an order of the d orbitals can distort a crystal far more than it really does."], "caution": "Some of these results are doubtful; see the notes after them.", "values": {"curie_temperature_K": null, "mean_field_temperature_K": null, "curie_weiss_temperature_K": 0.52, "model_keeps_the_order": false, "magnon_bandwidth_meV": null, "mean_spins_with_what_they_induce_μB": {"Ni": 1.0}, "chief_couplings": [{"pair": "Ni–Ni", "distance_Å": 6.14, "neighbours": 8, "J_meV": 0.01}, {"pair": "Ni–Ni", "distance_Å": 6.23, "neighbours": 4, "J_meV": -0.01}, {"pair": "Ni–Ni", "distance_Å": 8.54, "neighbours": 2, "J_meV": 0.0}, {"pair": "Ni–Ni", "distance_Å": 8.82, "neighbours": 4, "J_meV": 0.03}]}, "structure": {"cell": {"a": 6.234, "c": 8.538}, "sites": [["Rb", "4d", 0, 0.5, 0.25], ["K", "2a", 0, 0, 0], ["Ni", "2b", 0, 0, 0.5], ["F", "4e", 0, 0, 0.2912], ["F", "8h", 0.2823, 0.2823, 0]], "relaxed_in": "r²SCAN+U (U = 2.4 eV on Ni)", "starting_structure": "a calculated one from the Materials Project"}, "ground_state": {"method": "r²SCAN+U", "program": "dft", "energy_above_hull_meV_per_atom": 0, "magnetic_order": "ferromagnetic", "kind_of_order_is_decided_in_this_method": false}, "notes_on_the_results": {"notes": ["They are fitted to E = −Σ J e·e over pairs of unit vectors, so a positive J favours parallel spins. There are 4 couplings, out to 8.8 Å, which take in those of longer bonds. The fit misses the energies by 0.00 meV per spin, where those energies span 0.15 meV per spin.", "All of one atom's couplings add up to: Ni +0.13 meV.", "Cooled in UppASD, the model ends in a spiral or canted state, 0.02 meV per spin below this order. That gain is 19.9% of the cooled state's energy. In that state the Ni–Ni pairs at 6.14 Å that are parallel in this order have a mean cosine of 0.00, and the Ni–Ni pairs at 6.23 Å that are parallel in this order have a mean cosine of −1.00.", "In a classical Monte Carlo (UppASD) the cooled state orders at 0.46 K, against 0.64 K in mean field. Since that state isn't the collinear order that was calculated, neither of its temperatures is given as a value. The order's stiffness depends on distant couplings, which stand in for all longer ones, so the Monte Carlo's figure is rough.", "The remaining notes are on the crystal's structure and ground state.", "The crystal's relaxation began in space group Fm-3m with 10 atoms in the primitive cell, and didn't keep that symmetry.", "The magnetic order is undecided, since the lowest states are too close to rank with confidence."]}, "run_times": {"this_property": ["r²SCAN+U single point, 10 runs (spin-polarised): from 23 s (20 atoms, 36 k-points) to 65 s (40 atoms, 16 k-points) on 4 vCPUs (AMD EPYC), summing to 6.9 min.", "r²SCAN+U single point, 4 runs (40 atoms, spin-polarised): from 13 s (16 k-points) to 22 s (18 k-points) on 16 vCPUs (AMD EPYC), summing to 75 s.", "UppASD, classical Heisenberg Monte Carlo temperature scan with the model's ground state (1 spin and 9 couplings per cell, supercells of some thousands of spins): 24 s on 16 vCPUs (Intel Xeon).", "Together these used 54 vCPU-minutes."]}}